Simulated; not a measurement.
{"guest": "Pd", "face": "tetragonal MoSi₂(110)", "about": "Pd in place of Si, from the face inwards. That bears on whether it gathers at the face of a growing film of MoSi2, or is buried in it. The face was cut from the crystal with a = 3.22, c = 7.87 Å, with Mo and Si outermost.", "method": "Plane-wave PAW DFT in VASP 6.6.1, with its usual datasets at 450 eV. rev-vdW-DF2 made the structures, from the proposals of the learned potential PET-MAD. RPBE, BEEF-vdW and r²SCAN+rVV10 are single points on those, with all lengths scaled to each one's own lattice. The face is an ideal one, in a small cell with no other defect, and energies are electronic unless they say otherwise. The slab is Mo18Si36, 11.4 Å thick with its lowest 18 atoms held, in a cell of 0.54 nm² by 24.9 Å. Its k-mesh is 3×3 for structures and 5×5 for energies, which are extrapolated from a Gaussian smearing of 0.2 eV, and have a dipole correction. The slab's runs have no spin, and each state was tested for a magnet from one start in rev-vdW-DF2. Against rev-vdW-DF2's, lengths are +0.5% in RPBE, +0.0% in BEEF-vdW, -0.5% in r²SCAN+rVV10. The guest is counted from solid Pd, and the atom that it replaces from solid Si, which needn't be in equilibrium with this compound.", "search": "One Si atom was replaced in each of 3 of its planes. At each site, PET-MAD relaxed 32 starts up to 1.5 Å off the site, and DFT the lowest one or two that stayed within 2.4 Å of it and left the other atoms on theirs. Any structure in which whole planes of the film had slid was set aside, even if lower, since these values are for the unfaulted film. The guest may be lower between the atoms, on top of the face, or where a neighbour has filled the site, none of which is sought here, and nor is any barrier.", "known_errors": ["Our check against measurements, mostly quoted ones, had only lone atoms in pure metals, with no halogen and only two on a lattice site. It added the interstitials' zero-point energies. For the deepest H's energy against the enthalpy of solution in the bulk, in 14 cases (H), rev-vdW-DF2 was off by a mean 0.11 eV (24% of their mean size), and by 21% in the changes between them, which met our mark. The first figure is 42% in RPBE, 52% in BEEF-vdW and 23% in r²SCAN+rVV10. For the face's state against the deepest, beside the enthalpy of segregation, in 15 cases (C, S, Si and H), rev-vdW-DF2 was off by a mean 0.29 eV (23% of their mean size), and by 56% in the changes between them, which missed our mark. The first figure is 25% in RPBE, 25% in BEEF-vdW and 30% in r²SCAN+rVV10. Those on a lattice site were off by 0.70 eV (50%) and 0.75 eV (79%), against measurements that we had marked beforehand as weak.", "In random samples, the differences between a case's states and tops moved by a mean 0.01 eV (1% of their mean size) and at most 0.10 eV, in 174 cases, with two more k-points each way in rev-vdW-DF2. Lone atoms' formation energies then moved by a mean 0.01 eV (1% of their mean size) and at most 0.14 eV, in 171 cases. The Bader charges' grid wasn't tested.", "Our DFT code, a second code with its own datasets, differed on the energies between states and tops by a mean 0.02 eV (1% of their mean size) and at most 0.14 eV, in 122 cases, and in r²SCAN+rVV10 by a mean 0.02 eV (1% of their mean size) and at most 0.15 eV, in 122 cases. It didn't repeat the formation energies.", "On lattice sites, a larger slab moved those differences in rev-vdW-DF2 by a mean 0.11 eV (13% of their mean size) and at most 0.53 eV, in 18 cases, and the formation energies by a mean 0.09 eV (5% of their mean size) and at most 0.59 eV, in 20 cases.", "Between the atoms, a larger slab moved those differences in rev-vdW-DF2 by a mean 0.08 eV (4% of their mean size) and at most 0.37 eV, in 9 cases, and the formation energies by a mean 0.05 eV (4% of their mean size) and at most 0.20 eV, in 9 cases.", "With three times the starts, on the same potential, 1 of 119 states and 1 of 15 tops were new or over 0.05 eV lower."], "sites": [{"site_under_the_outermost_atoms_Å": 0.0, "the_guest_lies": "in the site", "formation_energy_eV": {"rev-vdW-DF2": -0.29, "RPBE": -0.36, "BEEF-vdW": -0.34, "r²SCAN+rVV10": -0.2, "range": "0.16 eV, 54% of their mean size", "signs": "agree"}, "energy_over_that_at_4.5_Å_eV": {"rev-vdW-DF2": -2.55, "RPBE": -2.63, "BEEF-vdW": -2.77, "r²SCAN+rVV10": -2.8, "range": "0.25 eV, 9% of their mean size", "signs": "agree"}, "in_rev-vdW-DF2": {"move_off_the_site_Å": 0.37, "height_over_the_clean_face's_outermost_atoms_Å": 0.37, "nearest_neighbours_Å": {"Si": [2.64, 2.69, 2.69, 2.9], "Mo": [2.65, 2.66, 2.66, 3.0]}, "bader_charge_e": -0.46, "largest_move_of_a_film_atom_Å": 0.04, "it_and_its_neighbours_Å": "Pd 0.00 0.00 0.37; Si 1.30 -2.26 -0.02; Mo -1.30 2.26 -0.09; Mo -1.32 -2.26 -0.10; Mo 2.61 0.01 -0.10; Si -2.66 0.01 0.01; Si 1.33 2.31 0.01; Si -0.65 1.13 -2.22; Mo 0.66 -1.15 -2.32"}}, {"site_under_the_outermost_atoms_Å": 2.3, "the_guest_lies": "in the site", "formation_energy_eV": {"rev-vdW-DF2": 2.07, "RPBE": 2.09, "BEEF-vdW": 2.23, "r²SCAN+rVV10": 2.39, "range": "0.32 eV, 15% of their mean size", "signs": "agree"}, "energy_over_that_at_4.5_Å_eV": {"rev-vdW-DF2": -0.18, "RPBE": -0.19, "BEEF-vdW": -0.2, "r²SCAN+rVV10": -0.2, "range": "0.02 eV, 10% of their mean size", "signs": "agree"}, "in_rev-vdW-DF2": {"move_off_the_site_Å": 0.14, "height_over_the_clean_face's_outermost_atoms_Å": -2.15, "nearest_neighbours_Å": {"Si": [2.44, 2.53, 2.53, 2.59, 2.62], "Mo": [2.7, 2.7, 2.75, 2.75, 2.83]}, "bader_charge_e": -0.73, "largest_move_of_a_film_atom_Å": 0.22, "it_and_its_neighbours_Å": "Pd 0.00 0.00 -2.15; Si -0.62 1.07 -0.05; Si 1.29 2.17 -2.27; Si -2.53 -0.03 -2.27; Si 1.29 -2.24 -2.23; Si -0.61 1.06 -4.47; Mo 0.76 -1.31 0.08; Mo -1.35 2.34 -2.31; Mo 2.74 -0.07 -2.30; Mo -1.32 -2.41 -2.30; Mo 0.70 -1.21 -4.62"}}, {"site_under_the_outermost_atoms_Å": 4.5, "the_guest_lies": "in the site", "formation_energy_eV": {"rev-vdW-DF2": 2.25, "RPBE": 2.27, "BEEF-vdW": 2.43, "r²SCAN+rVV10": 2.59, "range": "0.34 eV, 14% of their mean size", "signs": "agree"}, "in_rev-vdW-DF2": {"move_off_the_site_Å": 0.09, "height_over_the_clean_face's_outermost_atoms_Å": -4.53, "nearest_neighbours_Å": {"Si": [2.51, 2.51, 2.54, 2.56, 2.58], "Mo": [2.71, 2.75, 2.75, 2.75, 2.76]}, "bader_charge_e": -0.71, "largest_move_of_a_film_atom_Å": 0.16, "it_and_its_neighbours_Å": "Pd 0.00 0.00 -4.53; Si 1.28 2.16 -4.54; Si -2.51 -0.03 -4.54; Si -0.62 1.08 -6.75; Si -0.63 1.09 -2.31; Si 1.29 -2.24 -4.53; Mo -1.35 2.34 -4.54; Mo 0.71 -1.22 -2.18; Mo 2.75 -0.05 -4.54; Mo -1.34 -2.40 -4.54; Mo 0.70 -1.22 -6.90"}}], "run_times": ["rev-vdW-DF2 single points on a crystal at several volumes in VASP, 3 runs (1 to 3 atoms): 374 to 444 s each on 16 vCPUs (AMD EPYC).", "RPBE single points on a crystal at several volumes in VASP, 3 runs (1 to 3 atoms): 23 to 72 s each on 16 vCPUs (AMD EPYC).", "BEEF-vdW single points on a crystal at several volumes in VASP, 3 runs (1 to 3 atoms): 225 to 454 s each on 16 vCPUs (AMD EPYC, Intel Xeon).", "r²SCAN+rVV10 single points on a crystal at several volumes in VASP, 3 runs (1 to 3 atoms): 84 to 568 s each on 16 vCPUs (AMD EPYC).", "a search with the learned potential PET-MAD, 4 runs (54 atoms): 35 to 60 s each on 16 vCPUs (AMD EPYC, Intel Xeon).", "rev-vdW-DF2 relaxation of a slab in VASP, with the learned potential PET-MAD choosing the steps, 5 runs (54 atoms): 353 to 673 s each on 16 vCPUs (AMD EPYC, Intel Xeon).", "rev-vdW-DF2 single point on a slab in VASP, with Bader's charges by critic2, 4 runs (54 atoms): 416 to 752 s each on 16 vCPUs (AMD EPYC, Intel Xeon).", "RPBE, BEEF-vdW and r²SCAN+rVV10 single points on a slab in VASP, 4 runs (54 atoms): 1,995 to 3,095 s each on 16 vCPUs (AMD EPYC, Intel Xeon).", "rev-vdW-DF2 test for spin in VASP, 4 runs (54 atoms): 1,142 to 5,185 s each on 16 vCPUs (AMD EPYC, Intel Xeon)."]}